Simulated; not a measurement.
{"title": "Bi in place of Si, by its depth in H-covered Si(111)", "sort": "surface segregation", "process": "epitaxy on Si from the vapour, or its doping, pretreatment or contamination", "equation": "Bi (deep) + Si (shallow) → Bi (shallow) + Si (deep)", "surface": "H-covered Si(111): unreconstructed. Each dangling bond bears H.", "series": [{"series": "surface segregation, as the dopant changes (crystal: Si; face: (111); cover: H)", "what_changes": "the dopant", "here": "Bi"}, {"series": "surface segregation, as the face changes (dopant: Bi; crystal: Si; cover: H)", "what_changes": "the face", "here": "(111)"}, {"series": "surface segregation, as the crystal changes (dopant: Bi; face: (111); cover: H)", "what_changes": "the crystal", "here": "Si"}], "method": {"slab": "The slab has 12 atomic layers, and was built at the bulk's r²SCAN+rVV10 lattice constants. Its lowest two layers are held, as is the underside's ending of H. The top's reconstruction and cover were chosen, and weren't tested against others. The dopant was relaxed from the lattice's sites. No other form, such as an interstitial, was searched for. For this record DFT relaxed all but the 27 held atoms of the slab's 126 (BiSi₁₀₇H₁₈), in a periodic cell of 11.53 by 11.53 Å at 120° (1.15 nm²) that is 32.5 Å high.", "dft": "Plane-wave PAW DFT in our DFT code, with a cutoff of 510 eV (around which the plane waves fade out), a 2×2 mesh of k-points shifted from Γ by 0.5 and 0.5 of a step, Gaussian smearing of 0.02 eV and a dipole correction. Each gas is one molecule in a box, at the same cutoff. Structures were converged on r²SCAN+rVV10's own forces, to 0.03 eV/Å unless a doubt says otherwise, by our optimiser, in which a learned potential only chooses the next point. Each energy is then a single point with a search for lower electronic states, magnetic ones included. The values in HSE06-D3(BJ), rev-vdW-DF2 and RPBE are such single points on r²SCAN+rVV10's structures, and not those methods' own minima or saddles. RPBE has no dispersion term, so can put a state that dispersion binds, as it does a large adsorbed molecule, far too high.", "search": "Each slab was relaxed by DFT from the built lattice, with no search for rebuilt forms, so a lower form may exist."}, "known_errors": ["This sort of step missed our check against measurements. Against 6 measured segregation enthalpies on Si(001) and Ge(001), r²SCAN+rVV10 was off by 0.29 eV on average (53% of their mean size), and too low in 4. On the same structures the error was 0.30 eV (53%) in HSE06-D3(BJ), 0.26 eV (47%) in rev-vdW-DF2, 0.28 eV (51%) in RPBE. Of 9 differences over 0.3 eV between those cases, r²SCAN+rVV10 had the right sign in 8, and was off by 0.39 eV (72%) on average. The references are all one laboratory's, from growth that may not have reached equilibrium, and no compound was checked.", "On our structures, mostly of non-metals, VASP's single points repeated 133 of r²SCAN+rVV10's barriers to 0.008 eV on average (1% of their mean size), and 159 reaction energies to 0.012 eV (1%). A finer k-mesh moved such values by under 0.01 eV on average (under 1%), and by 0.17 eV at most.", "Segregation energies can depend more on the k-mesh than that average, where the dopant gives a carrier. A dopant can also give its carrier to the surface's own states, and its energy then needn't have levelled off by the deep reference's layer.", "Energies are electronic ones, extrapolated to no smearing, with no zero-point, thermal or entropy terms and no spin–orbit coupling. They hold for this slab and coverage, and the slab's size wasn't varied for this case."], "values": [{"quantity": "segregation energy to the top atomic layer", "definition": "The neutral slab's energy with the Bi atom there, less that with it in the eighth atomic layer, so it's negative where the shallower site is favoured. There is one Bi atom to 115 Å² of the face, so neither state is the dilute bulk's. In a covered site the Bi atom starts bonded to that site's H.", "eV": {"r²SCAN+rVV10": 0.53, "HSE06-D3(BJ)": 0.6, "rev-vdW-DF2": 0.48, "RPBE": 0.49}, "agreement": "The slab's 3 methods with dispersion agree on the sign, and span 0.12 eV, or 23% of r²SCAN+rVV10's value. RPBE, without dispersion, has the same sign as r²SCAN+rVV10."}, {"quantity": "segregation energy to the second atomic layer", "definition": "As for the value before, at this site.", "eV": {"r²SCAN+rVV10": 0.1, "HSE06-D3(BJ)": 0.17, "rev-vdW-DF2": 0.09, "RPBE": 0.1}, "agreement": "The slab's 3 methods with dispersion agree on the sign, and span 0.08 eV. RPBE, without dispersion, has the same sign as r²SCAN+rVV10."}, {"quantity": "segregation energy to the third atomic layer", "definition": "As for the value before, at this site.", "eV": {"r²SCAN+rVV10": -0.01, "HSE06-D3(BJ)": 0.02, "rev-vdW-DF2": -0.02, "RPBE": -0.02}, "agreement": "The slab's 3 methods with dispersion lie on both sides of zero, and span 0.04 eV."}, {"quantity": "segregation energy to the fourth atomic layer", "definition": "As for the value before, at this site.", "eV": {"r²SCAN+rVV10": 0.0, "HSE06-D3(BJ)": 0.01, "rev-vdW-DF2": 0.0, "RPBE": 0.0}, "agreement": "The slab's 3 methods with dispersion span 0.01 eV."}, {"quantity": "segregation energy to the top atomic layer, with that site's H gone to the gas as ½ H₂", "definition": "The energy of the slab with a bare Bi atom in its top layer and of half a H₂ molecule, less that of the wholly covered slab with the Bi atom in the eighth atomic layer.", "eV": {"r²SCAN+rVV10": -1.37, "HSE06-D3(BJ)": -1.28, "rev-vdW-DF2": -1.4, "RPBE": -1.56}, "agreement": "The slab's 3 methods with dispersion agree on the sign, and span 0.12 eV, or 9% of r²SCAN+rVV10's value. RPBE, without dispersion, has the same sign as r²SCAN+rVV10."}], "notes": ["In HSE06-D3(BJ) the total moment of 5 of the states doesn't fit the number of electrons, since levels are partly filled over the k-points. A state with a gap may lie lower in that method."], "states": {"about": "All of these are r²SCAN+rVV10's, unless a key names another method. An atom's number is its place in the cell, and a bonded neighbour is any atom within about 1.3 times the sum of the covalent radii, which at a saddle can be a mere contact. Bader's charges are left out where their basins were doubtful, and on a slab with covalent bonds between like atoms, where their signs can mislead. Löwdin's are on another scale, and are too positive by the electrons that their orbitals miss, as their mean shows. A slab's gap and edges are those of the whole thin slab at its k-points, surface states and underside included, so they aren't the material's own. Those points omit Γ, so they can overstate even the slab's gap, and serve only to compare states. Where a molecule has no bound empty level, its LUMO is a state of its box. The dipole is the whole cell's, and is positive where its positive end is on top.", "each": [{"state": "Bi in the top atomic layer", "formula": "BiSi₁₀₇H₁₈", "forms_relaxed_by_dft": 1, "bonded_neighbours_Å": {"Bi5": "H125 1.79, Si18 2.62, Si14 2.62, Si17 2.62"}, "loewdin_charges_e": {"Bi5": 0.41, "mean of all atoms": 0.04}, "gap_eV": {"r²SCAN+rVV10": 0.0, "HSE06-D3(BJ)": 0.0}, "dipole_e_Å": 0.32, "positions_Å": "Bi5 1.97 5.52 24.01; Si14 1.95 3.06 23.11; Si17 -0.17 6.75 23.11; Si18 4.09 6.77 23.11; H125 1.95 5.53 25.80"}, {"state": "Bi in the second atomic layer", "formula": "BiSi₁₀₇H₁₈", "forms_relaxed_by_dft": 1, "bonded_neighbours_Å": {"Bi14": "Si5 2.62, Si1 2.62, Si2 2.62, Si23 2.67"}, "loewdin_charges_e": {"Bi14": 0.27, "mean of all atoms": 0.04}, "gap_eV": {"r²SCAN+rVV10": 0.0, "HSE06-D3(BJ)": 0.0}, "dipole_e_Å": 0.28, "positions_Å": "Si1 -0.21 2.05 24.06; Si2 4.14 2.05 24.06; Si5 1.97 5.82 24.06; Bi14 1.96 3.31 23.32; Si23 1.95 3.31 20.65"}, {"state": "Bi in the third atomic layer", "formula": "BiSi₁₀₇H₁₈", "forms_relaxed_by_dft": 1, "bonded_neighbours_Å": {"Bi23": "Si28 2.63, Si32 2.63, Si31 2.63, Si14 2.67"}, "loewdin_charges_e": {"Bi23": 0.28, "mean of all atoms": 0.04}, "gap_eV": {"r²SCAN+rVV10": 0.0, "HSE06-D3(BJ)": 0.0}, "dipole_e_Å": 0.16, "positions_Å": "Si14 1.96 3.30 23.60; Bi23 1.96 3.31 20.94; Si28 1.95 0.86 19.97; Si31 -0.16 4.53 19.97; Si32 4.07 4.54 19.97"}, {"state": "Bi in the fourth atomic layer", "formula": "BiSi₁₀₇H₁₈", "forms_relaxed_by_dft": 1, "bonded_neighbours_Å": {"Bi31": "Si26 2.62, Si22 2.62, Si23 2.62, Si40 2.64"}, "loewdin_charges_e": {"Bi31": 0.29, "mean of all atoms": 0.04}, "gap_eV": {"r²SCAN+rVV10": 0.0, "HSE06-D3(BJ)": 0.0}, "dipole_e_Å": 0.13, "positions_Å": "Si22 -2.10 3.18 20.95; Si23 2.17 3.19 20.95; Si26 0.04 6.88 20.95; Bi31 0.03 4.42 20.06; Si40 0.02 4.43 17.43"}, {"state": "Bi in the eighth atomic layer", "formula": "BiSi₁₀₇H₁₈", "forms_relaxed_by_dft": 1, "bonded_neighbours_Å": {"Bi68": "Si55 2.61, Si59 2.61, Si56 2.62, Si77 2.62"}, "loewdin_charges_e": {"Bi68": 0.29, "mean of all atoms": 0.04}, "gap_eV": {"r²SCAN+rVV10": 0.0, "HSE06-D3(BJ)": 0.0}, "dipole_e_Å": -0.06, "positions_Å": "Si55 -0.19 2.08 14.67; Si56 4.08 2.08 14.67; Si59 1.95 5.79 14.67; Bi68 1.94 3.32 13.81; Si77 1.93 3.32 11.19"}, {"state": "Bi in the top atomic layer, without that site's H", "formula": "BiSi₁₀₇H₁₇", "forms_relaxed_by_dft": 1, "bonded_neighbours_Å": {"Bi5": "Si17 2.66, Si14 2.66, Si18 2.66"}, "loewdin_charges_e": {"Bi5": 0.16, "mean of all atoms": 0.04}, "gap_eV": {"r²SCAN+rVV10": 1.08, "HSE06-D3(BJ)": 1.49}, "band_edges_from_the_vacuum_eV": {"r²SCAN+rVV10": {"highest_filled": -4.88, "lowest_empty": -3.8}, "HSE06-D3(BJ)": {"highest_filled": -5.1, "lowest_empty": -3.61}}, "dipole_e_Å": 0.03, "positions_Å": "Bi5 1.93 5.55 24.57; Si14 1.93 3.28 23.18; Si17 -0.04 6.68 23.18; Si18 3.89 6.68 23.18"}, {"state": "H₂ in the gas", "formula": "H₂", "bonded_neighbours_Å": {"H1": "H2 0.74"}, "loewdin_charges_e": {"H1": 0.04, "mean of all atoms": 0.04}, "homo_lumo_gap_eV": {"r²SCAN+rVV10": 10.91, "HSE06-D3(BJ)": 11.48}}]}, "run_times": ["r²SCAN+rVV10 relaxation in our DFT code, with the learned potential PET-MAD choosing the steps, 6 runs (125 to 126 atoms): 161 to 1,127 s each on 16 vCPUs (AMD EPYC, Intel Xeon).", "r²SCAN+rVV10 single point in our DFT code, with a search for lower electronic states, 6 runs (125 to 126 atoms): 187 to 655 s each on 16 vCPUs (AMD EPYC, AMD EPYC 9755, Intel Xeon, Intel Xeon Platinum 8375C).", "r²SCAN+rVV10 relaxation of a molecule in our DFT code, with the learned potential PET-MAD choosing the steps (2 atoms): 15 s on 8 vCPUs (AMD EPYC).", "r²SCAN+rVV10 single point of a molecule in our DFT code, with a search for lower electronic states (2 atoms): 18 s on 8 vCPUs (AMD EPYC).", "rev-vdW-DF2 single point in our DFT code, with a search for lower electronic states, 6 runs (125 to 126 atoms): 90 to 262 s each on 16 vCPUs (AMD EPYC, Intel Xeon).", "RPBE single point in our DFT code, with a search for lower electronic states, 6 runs (125 to 126 atoms): 72 to 191 s each on 16 vCPUs (AMD EPYC, AMD EPYC 9755, Intel Xeon Platinum 8488C).", "HSE06-D3(BJ) single point in our DFT code, with a search for lower electronic states, 6 runs (125 to 126 atoms): 21 to 23 s each on one H100.", "rev-vdW-DF2 single point of a molecule in our DFT code, with a search for lower electronic states (2 atoms): 9 s on 8 vCPUs (AMD EPYC).", "RPBE single point of a molecule in our DFT code, with a search for lower electronic states (2 atoms): 6 s on 8 vCPUs (AMD EPYC).", "HSE06-D3(BJ) single point of a molecule in our DFT code, with a search for lower electronic states (2 atoms): 9 s on 8 vCPUs (AMD EPYC).", "ωB97M-V single point of a molecule in our DFT code, with a search for lower electronic states (2 atoms): 22 s on 8 vCPUs (AMD EPYC)."]}